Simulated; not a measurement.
{"material": "amorphous Mg₀.₇Y₀.₃O₁.₁₅ on 4H-SiC", "family": "amorphous insulators on GaN and silicon carbide", "design": {"channel": "4H-SiC", "host": "Mg", "guest": "Y", "share": 0.3, "nitrogen": 0}, "what": "one periodic stack of amorphous Mg₀.₇Y₀.₃O₁.₁₅ and 4H-SiC(0001), with two interfaces", "formula": "Mg37Y16C120H24O73Si120", "method": "Quenched from the melt with the learned potential PET-MAD, and partly relaxed in r²SCAN with the channel's inner planes held. The barriers use this stack's line-up, HSE06 edges for the channel, and dielectric-dependent PBE0 edges for the vibrating glass. The channel is two mirrored halves, whose backs are capped with hydrogen and face each other across a gap.", "check_against_measurements": {"summary": "Barriers for holes were compared with 18 photoemission values from three groups, mostly of simple oxides on GaN. A change of insulator within one group's values was 0.63 eV off, against 1.03 eV for predicting no change, but among the metal oxides alone it was hardly better than predicting no change. Barriers for electrons failed the same check (1.6 eV off, no better than no change), and oxynitrides, the interface's own dipole and the other properties are unchecked.", "properties": {"barrier for holes": {"bar": "missed, with an error in a change of 0.63 eV, where 0.5 was allowed and predicting no change gives 1.03", "least_change_taken_as_resolved": "0.65 eV"}}, "failed": {"barrier for electrons": "an error in a change of 1.63 eV, against a bar of 0.50 and 1.60 for predicting no change"}}, "known_limit": "Against 12 measured cases on GaN and SiC, ten of this method's conduction edges were within about 0.8 eV, as often high as low. MgO's was about 3 eV too low, and that of an oxide of Al and Ti 1.5 eV too high. So a change in the barrier for electrons between insulators was no better than predicting none.", "caveats": ["By our own rule, a cell is partly crystallised if its cations' strongest Bragg peak is over half a perfect crystal's. Glassy ones have 0.15 to 0.4 of it, and some lie between.", "The hybrid's gaps of these glasses can miss those of real films by about 2 eV either way. Silica's is 9.9 eV against a measured 8.9 (Afanas'ev and Stesmans, 2000), and MgO's barriers on GaN are 2.3 eV for holes and 0.1 for electrons, against a measured 1.2 and 2.8 (Supardan and colleagues, 2019)."], "why_null": "On GaN, this method put the conduction edge about 3 eV too low for MgO, and 1.5 eV too high for an oxide of Al and Ti, so it gives no barrier for electrons for insulators like those.", "quench_ps": 13.8, "partly_crystallised": false, "strongest_bragg_peak_of_the_cations": 0.293, "barriers_ev": {"electrons": null, "holes": 2.828}, "r2scan_gap_at_one_k_point_ev": 2.193, "largest_force_left_ev_angstrom": 0.083, "structure_from_learned_potential": {"lattice_angstrom": [[9.228, 5.328, 0.0], [-9.228, 5.328, 0.0], [0.0, 0.0, 46.299]], "sites_fractional": [["Si", 0.9977, 0.4984, 0.5928], ["Si", 0.1643, 0.8288, 0.5926], ["Si", 0.0035, 0.9956, 0.5904], ["Si", 0.1641, 0.3302, 0.5918], ["Si", 0.3322, 0.6644, 0.5938], ["Si", 0.3352, 0.1759, 0.591], ["Si", 0.5065, 0.5025, 0.5924], ["Si", 0.6638, 0.8315, 0.5921], ["Si", 0.5018, 0.9975, 0.5926], ["Si", 0.6647, 0.3323, 0.5915], ["Si", 0.8316, 0.6668, 0.5915], ["Si", 0.8324, 0.1645, 0.5926], ["C", 0.1662, 0.6642, 0.5793], ["C", 0.3329, 0.0008, 0.5803], ["C", 0.1655, 0.1666, 0.5774], ["C", 0.3346, 0.4986, 0.5799], ["C", 0.4971, 0.8306, 0.5786], ["C", 0.5028, 0.3368, 0.5775], ["C", 0.667, 0.668, 0.5778], ["C", 0.8341, 0.9988, 0.5792], ["C", 0.6667, 0.1648, 0.5788], ["C", 0.8327, 0.4995, 0.5786], ["C", 0.0009, 0.8293, 0.5777], ["C", 0.9982, 0.332, 0.5789], ["Si", 0.1666, 0.6662, 0.538], ["Si", 0.3331, 0.9999, 0.5382], ["Si", 0.1665, 0.1669, 0.5371], ["Si", 0.3338, 0.5, 0.5382], ["Si", 0.499, 0.8325, 0.5378], ["Si", 0.5006, 0.3344, 0.5372], ["Si", 0.6664, 0.6667, 0.5374], ["Si", 0.8333, 0.9999, 0.5378], ["Si", 0.6667, 0.1662, 0.5377], ["Si", 0.8333, 0.5, 0.5377], ["Si", 0.0003, 0.8324, 0.5372], ["Si", 0.9994, 0.3331, 0.5378], ["C", 0.1667, 0.5, 0.524], ["C", 0.3333, 0.8333, 0.524], ["C", 0.1667, 1.0, 0.524], ["C", 0.3333, 0.3333, 0.524], ["C", 0.5, 0.6667, 0.524], ["C", 0.5, 0.1667, 0.524], ["C", 0.6667, 0.5, 0.524], ["C", 0.8333, 0.8333, 0.524], ["C", 0.6667, 1.0, 0.524], ["C", 0.8333, 0.3333, 0.524], ["C", 0.0, 0.6667, 0.524], ["C", 0.0, 0.1667, 0.524], ["Si", 0.1667, 0.5, 0.4831], ["Si", 0.3333, 0.8333, 0.4831], ["Si", 0.1667, 1.0, 0.4831], ["Si", 0.3333, 0.3333, 0.4831], ["Si", 0.5, 0.6667, 0.4831], ["Si", 0.5, 0.1667, 0.4831], ["Si", 0.6667, 0.5, 0.4831], ["Si", 0.8333, 0.8333, 0.4831], ["Si", 0.6667, 1.0, 0.4831], ["Si", 0.8333, 0.3333, 0.4831], ["Si", 0.0, 0.6667, 0.4831], ["Si", 0.0, 0.1667, 0.4831], ["C", 0.1667, 0.6667, 0.4695], ["C", 0.3333, 0.0, 0.4695], ["C", 0.1667, 0.1667, 0.4695], ["C", 0.3333, 0.5, 0.4695], ["C", 0.5, 0.8333, 0.4695], ["C", 0.5, 0.3333, 0.4695], ["C", 0.6667, 0.6667, 0.4695], ["C", 0.8333, 0.0, 0.4695], ["C", 0.6667, 0.1667, 0.4695], ["C", 0.8333, 0.5, 0.4695], ["C", 0.0, 0.8333, 0.4695], ["C", 0.0, 0.3333, 0.4695], ["Si", 0.1667, 0.6667, 0.4287], ["Si", 0.3333, 0.0, 0.4287], ["Si", 0.1667, 0.1667, 0.4287], ["Si", 0.3333, 0.5, 0.4287], ["Si", 0.5, 0.8333, 0.4287], ["Si", 0.5, 0.3333, 0.4287], ["Si", 0.6667, 0.6667, 0.4287], ["Si", 0.8333, 0.0, 0.4287], ["Si", 0.6667, 0.1667, 0.4287], ["Si", 0.8333, 0.5, 0.4287], ["Si", 0.0, 0.8333, 0.4287], ["Si", 0.0, 0.3333, 0.4287], ["C", 1.0, 0.5, 0.4153], ["C", 0.1667, 0.8333, 0.4153], ["C", 0.0, 0.0, 0.4153], ["C", 0.1667, 0.3333, 0.4153], ["C", 0.3333, 0.6667, 0.4153], ["C", 0.3333, 0.1667, 0.4153], ["C", 0.5, 0.5, 0.4153], ["C", 0.6667, 0.8333, 0.4153], ["C", 0.5, 1.0, 0.4153], ["C", 0.6667, 0.3333, 0.4153], ["C", 0.8333, 0.6667, 0.4153], ["C", 0.8333, 0.1667, 0.4153], ["Si", 1.0, 0.5, 0.3744], ["Si", 0.1667, 0.8333, 0.3744], ["Si", 0.0, 0.0, 0.3744], ["Si", 0.1667, 0.3333, 0.3744], ["Si", 0.3333, 0.6667, 0.3744], ["Si", 0.3333, 0.1667, 0.3744], ["Si", 0.5, 0.5, 0.3744], ["Si", 0.6667, 0.8333, 0.3744], ["Si", 0.5, 1.0, 0.3744], ["Si", 0.6667, 0.3333, 0.3744], ["Si", 0.8333, 0.6667, 0.3744], ["Si", 0.8333, 0.1667, 0.3744], ["C", 0.1667, 0.6667, 0.3607], ["C", 0.3333, 0.0, 0.3607], ["C", 0.1667, 0.1667, 0.3607], ["C", 0.3333, 0.5, 0.3607], ["C", 0.5, 0.8333, 0.3607], ["C", 0.5, 0.3333, 0.3607], ["C", 0.6667, 0.6667, 0.3607], ["C", 0.8333, 0.0, 0.3607], ["C", 0.6667, 0.1667, 0.3607], ["C", 0.8333, 0.5, 0.3607], ["C", 0.0, 0.8333, 0.3607], ["C", 0.0, 0.3333, 0.3607], ["H", 0.1667, 0.6667, 0.3376], ["H", 0.3333, 0.0, 0.3376], ["H", 0.1667, 0.1667, 0.3376], ["H", 0.3333, 0.5, 0.3376], ["H", 0.5, 0.8333, 0.3376], ["H", 0.5, 0.3333, 0.3376], ["H", 0.6667, 0.6667, 0.3376], ["H", 0.8333, 0.0, 0.3376], ["H", 0.6667, 0.1667, 0.3376], ["H", 0.8333, 0.5, 0.3376], ["H", 0.0, 0.8333, 0.3376], ["H", 0.0, 0.3333, 0.3376], ["Si", 0.0017, 0.5052, 0.0001], ["Si", 0.1691, 0.8391, 0.9987], ["Si", 0.0032, 0.0038, 0.9982], ["Si", 0.1668, 0.3366, 0.0009], ["Si", 0.334, 0.6743, 0.9991], ["Si", 0.3362, 0.1721, 0.9997], ["Si", 0.5002, 0.5079, 0.0009], ["Si", 0.6674, 0.8398, 0.9983], ["Si", 0.5041, 0.0075, 0.9994], ["Si", 0.6707, 0.3406, 0.9999], ["Si", 0.8318, 0.6669, 0.0007], ["Si", 0.8364, 0.1702, 0.9997], ["C", 0.1683, 0.6728, 0.013], ["C", 0.3355, 0.0046, 0.0128], ["C", 0.1682, 0.1692, 0.0132], ["C", 0.3327, 0.506, 0.0136], ["C", 0.5011, 0.8388, 0.0129], ["C", 0.5022, 0.339, 0.0132], ["C", 0.6677, 0.6729, 0.0135], ["C", 0.8363, 0.0031, 0.0125], ["C", 0.6696, 0.172, 0.0131], ["C", 0.835, 0.5032, 0.0143], ["C", 0.0013, 0.8365, 0.0125], ["C", 0.0006, 0.3368, 0.0139], ["Si", 0.1671, 0.668, 0.0541], ["Si", 0.3336, 0.0005, 0.0541], ["Si", 0.1666, 0.1666, 0.0542], ["Si", 0.3331, 0.5013, 0.0544], ["Si", 0.5001, 0.8342, 0.054], ["Si", 0.5004, 0.3342, 0.0543], ["Si", 0.6668, 0.6681, 0.0543], ["Si", 0.8339, 0.0002, 0.0538], ["Si", 0.6672, 0.1675, 0.0542], ["Si", 0.8335, 0.5002, 0.0547], ["Si", 0.0004, 0.8341, 0.0539], ["Si", 0.9998, 0.3337, 0.0545], ["C", 0.1667, 0.5, 0.0679], ["C", 0.3333, 0.8333, 0.0679], ["C", 0.1667, 1.0, 0.0679], ["C", 0.3333, 0.3333, 0.0679], ["C", 0.5, 0.6667, 0.0679], ["C", 0.5, 0.1667, 0.0679], ["C", 0.6667, 0.5, 0.0679], ["C", 0.8333, 0.8333, 0.0679], ["C", 0.6667, 1.0, 0.0679], ["C", 0.8333, 0.3333, 0.0679], ["C", 0.0, 0.6667, 0.0679], ["C", 0.0, 0.1667, 0.0679], ["Si", 0.1667, 0.5, 0.1088], ["Si", 0.3333, 0.8333, 0.1088], ["Si", 0.1667, 1.0, 0.1088], ["Si", 0.3333, 0.3333, 0.1088], ["Si", 0.5, 0.6667, 0.1088], ["Si", 0.5, 0.1667, 0.1088], ["Si", 0.6667, 0.5, 0.1088], ["Si", 0.8333, 0.8333, 0.1088], ["Si", 0.6667, 1.0, 0.1088], ["Si", 0.8333, 0.3333, 0.1088], ["Si", 0.0, 0.6667, 0.1088], ["Si", 0.0, 0.1667, 0.1088], ["C", 0.1667, 0.6667, 0.1224], ["C", 0.3333, 0.0, 0.1224], ["C", 0.1667, 0.1667, 0.1224], ["C", 0.3333, 0.5, 0.1224], ["C", 0.5, 0.8333, 0.1224], ["C", 0.5, 0.3333, 0.1224], ["C", 0.6667, 0.6667, 0.1224], ["C", 0.8333, 0.0, 0.1224], ["C", 0.6667, 0.1667, 0.1224], ["C", 0.8333, 0.5, 0.1224], ["C", 0.0, 0.8333, 0.1224], ["C", 0.0, 0.3333, 0.1224], ["Si", 0.1667, 0.6667, 0.1632], ["Si", 0.3333, 0.0, 0.1632], ["Si", 0.1667, 0.1667, 0.1632], ["Si", 0.3333, 0.5, 0.1632], ["Si", 0.5, 0.8333, 0.1632], ["Si", 0.5, 0.3333, 0.1632], ["Si", 0.6667, 0.6667, 0.1632], ["Si", 0.8333, 0.0, 0.1632], ["Si", 0.6667, 0.1667, 0.1632], ["Si", 0.8333, 0.5, 0.1632], ["Si", 0.0, 0.8333, 0.1632], ["Si", 0.0, 0.3333, 0.1632], ["C", 1.0, 0.5, 0.1766], ["C", 0.1667, 0.8333, 0.1766], ["C", 0.0, 0.0, 0.1766], ["C", 0.1667, 0.3333, 0.1766], ["C", 0.3333, 0.6667, 0.1766], ["C", 0.3333, 0.1667, 0.1766], ["C", 0.5, 0.5, 0.1766], ["C", 0.6667, 0.8333, 0.1766], ["C", 0.5, 1.0, 0.1766], ["C", 0.6667, 0.3333, 0.1766], ["C", 0.8333, 0.6667, 0.1766], ["C", 0.8333, 0.1667, 0.1766], ["Si", 1.0, 0.5, 0.2175], ["Si", 0.1667, 0.8333, 0.2175], ["Si", 0.0, 0.0, 0.2175], ["Si", 0.1667, 0.3333, 0.2175], ["Si", 0.3333, 0.6667, 0.2175], ["Si", 0.3333, 0.1667, 0.2175], ["Si", 0.5, 0.5, 0.2175], ["Si", 0.6667, 0.8333, 0.2175], ["Si", 0.5, 1.0, 0.2175], ["Si", 0.6667, 0.3333, 0.2175], ["Si", 0.8333, 0.6667, 0.2175], ["Si", 0.8333, 0.1667, 0.2175], ["C", 0.1667, 0.6667, 0.2312], ["C", 0.3333, 0.0, 0.2312], ["C", 0.1667, 0.1667, 0.2312], ["C", 0.3333, 0.5, 0.2312], ["C", 0.5, 0.8333, 0.2312], ["C", 0.5, 0.3333, 0.2312], ["C", 0.6667, 0.6667, 0.2312], ["C", 0.8333, 0.0, 0.2312], ["C", 0.6667, 0.1667, 0.2312], ["C", 0.8333, 0.5, 0.2312], ["C", 0.0, 0.8333, 0.2312], ["C", 0.0, 0.3333, 0.2312], ["H", 0.1667, 0.6667, 0.2543], ["H", 0.3333, 0.0, 0.2543], ["H", 0.1667, 0.1667, 0.2543], ["H", 0.3333, 0.5, 0.2543], ["H", 0.5, 0.8333, 0.2543], ["H", 0.5, 0.3333, 0.2543], ["H", 0.6667, 0.6667, 0.2543], ["H", 0.8333, 0.0, 0.2543], ["H", 0.6667, 0.1667, 0.2543], ["H", 0.8333, 0.5, 0.2543], ["H", 0.0, 0.8333, 0.2543], ["H", 0.0, 0.3333, 0.2543], ["Mg", 0.8213, 0.3303, 0.6463], ["O", 0.0595, 0.6957, 0.6858], ["Mg", 0.5171, 0.0286, 0.8884], ["O", 0.6163, 0.0838, 0.8499], ["Mg", 0.2501, 0.1981, 0.7039], ["O", 0.3246, 0.0193, 0.8408], ["O", 0.9912, 0.4928, 0.6284], ["Mg", 0.3936, 0.1234, 0.766], ["O", 0.5092, 0.0191, 0.9635], ["O", 0.4365, 0.298, 0.7886], ["O", 0.1664, 0.0049, 0.6805], ["O", 0.508, 0.6736, 0.6824], ["Mg", 0.5109, 0.6868, 0.9378], ["Mg", 0.3393, 0.3528, 0.9436], ["Y", 0.8732, 0.523, 0.7124], ["Mg", 0.5118, 0.1915, 0.9404], ["Mg", 0.741, 0.0281, 0.83], ["O", 0.9651, 0.4047, 0.7375], ["Mg", 0.2489, 0.5529, 0.8234], ["O", 0.7665, 0.8714, 0.8468], ["O", 0.408, 0.541, 0.8541], ["O", 0.6743, 0.6796, 0.9152], ["Y", 0.5539, 0.6988, 0.8208], ["O", 0.8252, 0.6755, 0.6265], ["O", 0.6576, 0.8475, 0.9632], ["Y", 0.5803, 0.9012, 0.6655], ["O", 0.7322, 0.5911, 0.6822], ["Y", 0.3329, 0.655, 0.8813], ["O", 0.3436, 0.1796, 0.964], ["O", 0.1113, 0.2618, 0.7787], ["O", 0.8256, 0.6556, 0.9656], ["Y", 0.3358, 0.03, 0.6487], ["Mg", 0.1741, 0.9142, 0.8131], ["Y", 0.8585, 0.7513, 0.7615], ["Mg", 0.07, 0.1653, 0.8181], ["O", 0.5244, 0.5126, 0.6284], ["O", 0.6722, 0.0031, 0.7101], ["O", 0.8382, 0.1696, 0.9641], ["Mg", 0.1078, 0.3772, 0.7161], ["O", 0.6775, 0.3496, 0.9641], ["Mg", 0.671, 0.2807, 0.8378], ["O", 0.8424, 0.0624, 0.9076], ["O", 0.1947, 0.2105, 0.9152], ["Mg", 0.189, 0.9613, 0.8755], ["O", 0.0391, 0.729, 0.7467], ["O", 0.8811, 0.9432, 0.7454], ["O", 0.43, 0.9861, 0.6869], ["O", 0.6086, 0.9213, 0.7983], ["O", 0.0301, 0.9656, 0.7981], ["O", 0.156, 0.32, 0.6275], ["Mg", 0.9799, 0.8071, 0.9461], ["Mg", 0.8568, 0.0102, 0.7098], ["O", 0.4971, 0.5168, 0.9656], ["Mg", 0.3475, 0.8652, 0.9409], ["O", 0.0038, 0.5032, 0.9651], ["O", 0.4278, 0.3467, 0.6828], ["O", 0.5042, 0.9922, 0.6282], ["Mg", 0.888, 0.8214, 0.8255], ["Mg", 0.0121, 0.1785, 0.9368], ["O", 0.0065, 0.3618, 0.9187], ["O", 0.3301, 0.6811, 0.963], ["O", 0.8341, 0.1668, 0.6292], ["O", 0.0334, 0.7897, 0.8439], ["Mg", 0.1999, 0.0489, 0.9335], ["Mg", 0.6561, 0.5276, 0.9423], ["Y", 0.9694, 0.5629, 0.8377], ["O", 0.3415, 0.0109, 0.9098], ["Y", 0.2165, 0.8828, 0.7151], ["Mg", 0.611, 0.151, 0.7067], ["O", 0.6694, 0.1997, 0.9131], ["Mg", 0.5525, 0.5143, 0.7104], ["O", 0.2061, 0.2018, 0.8481], ["Mg", 0.6724, 0.6909, 0.6523], ["Mg", 0.6797, 0.0155, 0.9382], ["O", 0.1928, 0.5178, 0.6838], ["Mg", 0.3758, 0.2187, 0.8291], ["Mg", 0.3538, 0.6293, 0.7115], ["O", 0.7823, 0.3944, 0.8041], ["O", 0.3831, 0.5711, 0.792], ["Y", 0.9931, 0.1296, 0.6532], ["O", 0.2366, 0.0856, 0.7391], ["O", 0.8297, 0.9129, 0.6725], ["O", 0.3222, 0.6546, 0.6296], ["O", 0.1676, 0.3359, 0.9656], ["O", 0.6629, 0.3297, 0.6266], ["O", 0.0194, 0.9879, 0.6254], ["O", 0.816, 0.4047, 0.8674], ["Mg", 0.8428, 0.3369, 0.9438], ["O", 0.1612, 0.8204, 0.6291], ["O", 0.7385, 0.6593, 0.8022], ["Mg", 0.6488, 0.4494, 0.7846], ["O", 0.3354, 0.5183, 0.9163], ["Y", 0.9166, 0.2739, 0.8791], ["O", 0.5591, 0.1349, 0.7472], ["O", 0.0142, 0.0032, 0.9622], ["O", 0.1153, 0.5051, 0.8587], ["O", 0.5285, 0.3231, 0.8562], ["Mg", 0.1485, 0.6298, 0.6537], ["Mg", 0.4466, 0.9455, 0.8227], ["O", 0.7377, 0.3261, 0.6843], ["O", 0.0977, 0.5614, 0.7986], ["Y", 0.336, 0.4713, 0.6557], ["Y", 0.9459, 0.344, 0.7827], ["O", 0.484, 0.8477, 0.9111], ["O", 0.1719, 0.8494, 0.9625], ["O", 0.3199, 0.92, 0.7848], ["O", 0.3307, 0.4469, 0.7287], ["O", 0.3825, 0.7585, 0.8387], ["Y", 0.3547, 0.3534, 0.8824], ["Mg", 0.0716, 0.0774, 0.7608], ["Y", 0.9713, 0.8093, 0.6602], ["Mg", 0.1961, 0.7115, 0.7687], ["Mg", 0.1667, 0.4955, 0.9437], ["Mg", 0.3235, 0.3975, 0.7706], ["O", 0.3356, 0.7668, 0.7359], ["O", 0.3441, 0.2024, 0.6256], ["Y", 0.548, 0.9337, 0.7538], ["Y", 0.8237, 0.8638, 0.8933], ["Mg", 0.6058, 0.4034, 0.659], ["O", 0.652, 0.8274, 0.627], ["Mg", 0.644, 0.3504, 0.8906], ["O", 0.5137, 0.3604, 0.918], ["O", 0.053, 0.1902, 0.6993], ["O", 0.9182, 0.2112, 0.8271], ["O", 0.6994, 0.5355, 0.7431], ["O", 0.0339, 0.8886, 0.9071]]}, "structure_after_r2scan": {"lattice_angstrom": [[9.228, 5.328, 0.0], [-9.228, 5.328, 0.0], [0.0, 0.0, 46.299]], "sites_fractional": [["Si", 0.9961, 0.4961, 0.5928], ["Si", 0.1637, 0.8271, 0.5926], ["Si", 0.0034, 0.9938, 0.5904], ["Si", 0.1616, 0.3269, 0.5919], ["Si", 0.3318, 0.6629, 0.5942], ["Si", 0.3342, 0.1744, 0.5912], ["Si", 0.5056, 0.5002, 0.5924], ["Si", 0.663, 0.8294, 0.5922], ["Si", 0.5007, 0.9962, 0.5926], ["Si", 0.6636, 0.3302, 0.5912], ["Si", 0.8305, 0.6646, 0.5913], ["Si", 0.8312, 0.1624, 0.5924], ["C", 0.1657, 0.6624, 0.5795], ["C", 0.3322, 0.9996, 0.5803], ["C", 0.1648, 0.1648, 0.5774], ["C", 0.3331, 0.4965, 0.5803], ["C", 0.4965, 0.8292, 0.5788], ["C", 0.5016, 0.3348, 0.5774], ["C", 0.6658, 0.6663, 0.5778], ["C", 0.8336, 0.9968, 0.5793], ["C", 0.6657, 0.1631, 0.5786], ["C", 0.8317, 0.4977, 0.5785], ["C", 0.0001, 0.8276, 0.5776], ["C", 0.9971, 0.3304, 0.5788], ["Si", 0.1665, 0.6658, 0.5381], ["Si", 0.333, 0.9998, 0.5383], ["Si", 0.1663, 0.1666, 0.5371], ["Si", 0.3335, 0.4996, 0.5383], ["Si", 0.4989, 0.8322, 0.5379], ["Si", 0.5005, 0.3341, 0.5372], ["Si", 0.6662, 0.6664, 0.5374], ["Si", 0.8332, 0.9995, 0.5379], ["Si", 0.6665, 0.1658, 0.5377], ["Si", 0.8332, 0.4997, 0.5377], ["Si", 0.0002, 0.832, 0.5373], ["Si", 0.9992, 0.3327, 0.5378], ["C", 0.1667, 0.5, 0.524], ["C", 0.3333, 0.8333, 0.524], ["C", 0.1667, 1.0, 0.524], ["C", 0.3333, 0.3333, 0.524], ["C", 0.5, 0.6667, 0.524], ["C", 0.5, 0.1667, 0.524], ["C", 0.6667, 0.5, 0.524], ["C", 0.8333, 0.8333, 0.524], ["C", 0.6667, 1.0, 0.524], ["C", 0.8333, 0.3333, 0.524], ["C", 0.0, 0.6667, 0.524], ["C", 0.0, 0.1667, 0.524], ["Si", 0.1667, 0.5, 0.4831], ["Si", 0.3333, 0.8333, 0.4831], ["Si", 0.1667, 1.0, 0.4831], ["Si", 0.3333, 0.3333, 0.4831], ["Si", 0.5, 0.6667, 0.4831], ["Si", 0.5, 0.1667, 0.4831], ["Si", 0.6667, 0.5, 0.4831], ["Si", 0.8333, 0.8333, 0.4831], ["Si", 0.6667, 1.0, 0.4831], ["Si", 0.8333, 0.3333, 0.4831], ["Si", 0.0, 0.6667, 0.4831], ["Si", 0.0, 0.1667, 0.4831], ["C", 0.1667, 0.6667, 0.4695], ["C", 0.3333, 0.0, 0.4695], ["C", 0.1667, 0.1667, 0.4695], ["C", 0.3333, 0.5, 0.4695], ["C", 0.5, 0.8333, 0.4695], ["C", 0.5, 0.3333, 0.4695], ["C", 0.6667, 0.6667, 0.4695], ["C", 0.8333, 0.0, 0.4695], ["C", 0.6667, 0.1667, 0.4695], ["C", 0.8333, 0.5, 0.4695], ["C", 0.0, 0.8333, 0.4695], ["C", 0.0, 0.3333, 0.4695], ["Si", 0.1667, 0.6667, 0.4287], ["Si", 0.3333, 0.0, 0.4287], ["Si", 0.1667, 0.1667, 0.4287], ["Si", 0.3333, 0.5, 0.4287], ["Si", 0.5, 0.8333, 0.4287], ["Si", 0.5, 0.3333, 0.4287], ["Si", 0.6667, 0.6667, 0.4287], ["Si", 0.8333, 0.0, 0.4287], ["Si", 0.6667, 0.1667, 0.4287], ["Si", 0.8333, 0.5, 0.4287], ["Si", 0.0, 0.8333, 0.4287], ["Si", 0.0, 0.3333, 0.4287], ["C", 1.0, 0.5, 0.4153], ["C", 0.1667, 0.8333, 0.4153], ["C", 0.0, 0.0, 0.4153], ["C", 0.1667, 0.3333, 0.4153], ["C", 0.3333, 0.6667, 0.4153], ["C", 0.3333, 0.1667, 0.4153], ["C", 0.5, 0.5, 0.4153], ["C", 0.6667, 0.8333, 0.4153], ["C", 0.5, 1.0, 0.4153], ["C", 0.6667, 0.3333, 0.4153], ["C", 0.8333, 0.6667, 0.4153], ["C", 0.8333, 0.1667, 0.4153], ["Si", 1.0, 0.5, 0.3744], ["Si", 0.1667, 0.8333, 0.3744], ["Si", 0.0, 0.0, 0.3744], ["Si", 0.1667, 0.3333, 0.3744], ["Si", 0.3333, 0.6667, 0.3744], ["Si", 0.3333, 0.1667, 0.3744], ["Si", 0.5, 0.5, 0.3744], ["Si", 0.6667, 0.8333, 0.3744], ["Si", 0.5, 1.0, 0.3744], ["Si", 0.6667, 0.3333, 0.3744], ["Si", 0.8333, 0.6667, 0.3744], ["Si", 0.8333, 0.1667, 0.3744], ["C", 0.1667, 0.6667, 0.3607], ["C", 0.3333, 0.0, 0.3607], ["C", 0.1667, 0.1667, 0.3607], ["C", 0.3333, 0.5, 0.3607], ["C", 0.5, 0.8333, 0.3607], ["C", 0.5, 0.3333, 0.3607], ["C", 0.6667, 0.6667, 0.3607], ["C", 0.8333, 0.0, 0.3607], ["C", 0.6667, 0.1667, 0.3607], ["C", 0.8333, 0.5, 0.3607], ["C", 0.0, 0.8333, 0.3607], ["C", 0.0, 0.3333, 0.3607], ["H", 0.1667, 0.6667, 0.3376], ["H", 0.3333, 0.0, 0.3376], ["H", 0.1667, 0.1667, 0.3376], ["H", 0.3333, 0.5, 0.3376], ["H", 0.5, 0.8333, 0.3376], ["H", 0.5, 0.3333, 0.3376], ["H", 0.6667, 0.6667, 0.3376], ["H", 0.8333, 0.0, 0.3376], ["H", 0.6667, 0.1667, 0.3376], ["H", 0.8333, 0.5, 0.3376], ["H", 0.0, 0.8333, 0.3376], ["H", 0.0, 0.3333, 0.3376], ["Si", 0.0008, 0.5027, 0.0001], ["Si", 0.1681, 0.8364, 0.999], ["Si", 0.002, 0.0013, 0.9984], ["Si", 0.1659, 0.3335, 0.001], ["Si", 0.333, 0.6709, 0.9993], ["Si", 0.3351, 0.1691, 0.9998], ["Si", 0.4991, 0.5045, 0.0009], ["Si", 0.6663, 0.8368, 0.9985], ["Si", 0.5028, 0.0042, 0.9996], ["Si", 0.6701, 0.3381, 0.0001], ["Si", 0.8302, 0.6638, 0.0009], ["Si", 0.8353, 0.1673, 0.9999], ["C", 0.1674, 0.6703, 0.0131], ["C", 0.3347, 0.0022, 0.0129], ["C", 0.1675, 0.1668, 0.0132], ["C", 0.332, 0.5032, 0.0136], ["C", 0.5002, 0.8361, 0.013], ["C", 0.5013, 0.3364, 0.0132], ["C", 0.6665, 0.6702, 0.0135], ["C", 0.8353, 0.0007, 0.0126], ["C", 0.6687, 0.1695, 0.0131], ["C", 0.8345, 0.5011, 0.0143], ["C", 0.0001, 0.834, 0.0125], ["C", 1.0, 0.3345, 0.0138], ["Si", 0.1668, 0.6675, 0.0541], ["Si", 0.3334, 0.0, 0.054], ["Si", 0.1665, 0.1662, 0.0542], ["Si", 0.333, 0.5009, 0.0544], ["Si", 0.4998, 0.8336, 0.054], ["Si", 0.5002, 0.3337, 0.0542], ["Si", 0.6666, 0.6676, 0.0542], ["Si", 0.8337, 0.9998, 0.0538], ["Si", 0.667, 0.1671, 0.0542], ["Si", 0.8335, 0.4998, 0.0546], ["Si", 0.0001, 0.8335, 0.0539], ["Si", 0.9997, 0.3333, 0.0544], ["C", 0.1667, 0.5, 0.0679], ["C", 0.3333, 0.8333, 0.0679], ["C", 0.1667, 1.0, 0.0679], ["C", 0.3333, 0.3333, 0.0679], ["C", 0.5, 0.6667, 0.0679], ["C", 0.5, 0.1667, 0.0679], ["C", 0.6667, 0.5, 0.0679], ["C", 0.8333, 0.8333, 0.0679], ["C", 0.6667, 1.0, 0.0679], ["C", 0.8333, 0.3333, 0.0679], ["C", 0.0, 0.6667, 0.0679], ["C", 0.0, 0.1667, 0.0679], ["Si", 0.1667, 0.5, 0.1088], ["Si", 0.3333, 0.8333, 0.1088], ["Si", 0.1667, 1.0, 0.1088], ["Si", 0.3333, 0.3333, 0.1088], ["Si", 0.5, 0.6667, 0.1088], ["Si", 0.5, 0.1667, 0.1088], ["Si", 0.6667, 0.5, 0.1088], ["Si", 0.8333, 0.8333, 0.1088], ["Si", 0.6667, 1.0, 0.1088], ["Si", 0.8333, 0.3333, 0.1088], ["Si", 0.0, 0.6667, 0.1088], ["Si", 0.0, 0.1667, 0.1088], ["C", 0.1667, 0.6667, 0.1224], ["C", 0.3333, 0.0, 0.1224], ["C", 0.1667, 0.1667, 0.1224], ["C", 0.3333, 0.5, 0.1224], ["C", 0.5, 0.8333, 0.1224], ["C", 0.5, 0.3333, 0.1224], ["C", 0.6667, 0.6667, 0.1224], ["C", 0.8333, 0.0, 0.1224], ["C", 0.6667, 0.1667, 0.1224], ["C", 0.8333, 0.5, 0.1224], ["C", 0.0, 0.8333, 0.1224], ["C", 0.0, 0.3333, 0.1224], ["Si", 0.1667, 0.6667, 0.1632], ["Si", 0.3333, 0.0, 0.1632], ["Si", 0.1667, 0.1667, 0.1632], ["Si", 0.3333, 0.5, 0.1632], ["Si", 0.5, 0.8333, 0.1632], ["Si", 0.5, 0.3333, 0.1632], ["Si", 0.6667, 0.6667, 0.1632], ["Si", 0.8333, 0.0, 0.1632], ["Si", 0.6667, 0.1667, 0.1632], ["Si", 0.8333, 0.5, 0.1632], ["Si", 0.0, 0.8333, 0.1632], ["Si", 0.0, 0.3333, 0.1632], ["C", 1.0, 0.5, 0.1766], ["C", 0.1667, 0.8333, 0.1766], ["C", 0.0, 0.0, 0.1766], ["C", 0.1667, 0.3333, 0.1766], ["C", 0.3333, 0.6667, 0.1766], ["C", 0.3333, 0.1667, 0.1766], ["C", 0.5, 0.5, 0.1766], ["C", 0.6667, 0.8333, 0.1766], ["C", 0.5, 1.0, 0.1766], ["C", 0.6667, 0.3333, 0.1766], ["C", 0.8333, 0.6667, 0.1766], ["C", 0.8333, 0.1667, 0.1766], ["Si", 1.0, 0.5, 0.2175], ["Si", 0.1667, 0.8333, 0.2175], ["Si", 0.0, 0.0, 0.2175], ["Si", 0.1667, 0.3333, 0.2175], ["Si", 0.3333, 0.6667, 0.2175], ["Si", 0.3333, 0.1667, 0.2175], ["Si", 0.5, 0.5, 0.2175], ["Si", 0.6667, 0.8333, 0.2175], ["Si", 0.5, 1.0, 0.2175], ["Si", 0.6667, 0.3333, 0.2175], ["Si", 0.8333, 0.6667, 0.2175], ["Si", 0.8333, 0.1667, 0.2175], ["C", 0.1667, 0.6667, 0.2312], ["C", 0.3333, 0.0, 0.2312], ["C", 0.1667, 0.1667, 0.2312], ["C", 0.3333, 0.5, 0.2312], ["C", 0.5, 0.8333, 0.2312], ["C", 0.5, 0.3333, 0.2312], ["C", 0.6667, 0.6667, 0.2312], ["C", 0.8333, 0.0, 0.2312], ["C", 0.6667, 0.1667, 0.2312], ["C", 0.8333, 0.5, 0.2312], ["C", 0.0, 0.8333, 0.2312], ["C", 0.0, 0.3333, 0.2312], ["H", 0.1667, 0.6667, 0.2543], ["H", 0.3333, 0.0, 0.2543], ["H", 0.1667, 0.1667, 0.2543], ["H", 0.3333, 0.5, 0.2543], ["H", 0.5, 0.8333, 0.2543], ["H", 0.5, 0.3333, 0.2543], ["H", 0.6667, 0.6667, 0.2543], ["H", 0.8333, 0.0, 0.2543], ["H", 0.6667, 0.1667, 0.2543], ["H", 0.8333, 0.5, 0.2543], ["H", 0.0, 0.8333, 0.2543], ["H", 0.0, 0.3333, 0.2543], ["Mg", 0.817, 0.3234, 0.646], ["O", 0.0562, 0.6844, 0.6859], ["Mg", 0.5146, 0.0178, 0.8892], ["O", 0.6009, 0.0642, 0.8494], ["Mg", 0.2429, 0.1856, 0.7045], ["O", 0.3073, 0.0048, 0.8412], ["O", 0.9877, 0.4886, 0.6284], ["Mg", 0.3842, 0.1041, 0.766], ["O", 0.5067, 0.0133, 0.9637], ["O", 0.4291, 0.2789, 0.7885], ["O", 0.1648, 0.9937, 0.6811], ["O", 0.5024, 0.6593, 0.6831], ["Mg", 0.5088, 0.6801, 0.9384], ["Mg", 0.3367, 0.3463, 0.9434], ["Y", 0.8665, 0.5105, 0.7117], ["Mg", 0.5116, 0.1859, 0.9415], ["Mg", 0.7305, 0.0138, 0.8299], ["O", 0.9548, 0.3882, 0.7367], ["Mg", 0.2408, 0.5327, 0.8233], ["O", 0.761, 0.8609, 0.847], ["O", 0.4228, 0.5426, 0.8561], ["O", 0.6715, 0.6722, 0.9156], ["Y", 0.5468, 0.6872, 0.8207], ["O", 0.8237, 0.6712, 0.6263], ["O", 0.6563, 0.8427, 0.9634], ["Y", 0.5622, 0.8825, 0.6645], ["O", 0.7261, 0.5763, 0.6822], ["Y", 0.3338, 0.6467, 0.8812], ["O", 0.3418, 0.1745, 0.9639], ["O", 0.0984, 0.2443, 0.7773], ["O", 0.8226, 0.6511, 0.9657], ["Y", 0.3333, 0.0276, 0.6489], ["Mg", 0.1619, 0.8979, 0.8131], ["Y", 0.8498, 0.7341, 0.7615], ["Mg", 0.0594, 0.1523, 0.8167], ["O", 0.5234, 0.5087, 0.6284], ["O", 0.6663, 0.9883, 0.7083], ["O", 0.837, 0.1651, 0.9642], ["Mg", 0.098, 0.3597, 0.7158], ["O", 0.6768, 0.345, 0.9643], ["Mg", 0.6645, 0.2633, 0.8375], ["O", 0.8427, 0.0551, 0.9076], ["O", 0.1924, 0.2017, 0.9147], ["Mg", 0.1812, 0.9298, 0.8766], ["O", 0.0317, 0.715, 0.7468], ["O", 0.8636, 0.9243, 0.7458], ["O", 0.421, 0.9696, 0.6866], ["O", 0.6001, 0.9075, 0.7977], ["O", 0.02, 0.9509, 0.7984], ["O", 0.1487, 0.3124, 0.6276], ["Mg", 0.9781, 0.8033, 0.947], ["Mg", 0.8486, 0.9906, 0.709], ["O", 0.4948, 0.5104, 0.9655], ["Mg", 0.3455, 0.8567, 0.9416], ["O", 0.0026, 0.4989, 0.965], ["O", 0.4215, 0.3313, 0.6826], ["O", 0.5008, 0.9895, 0.6283], ["Mg", 0.8778, 0.8046, 0.8258], ["Mg", 0.0106, 0.1713, 0.9375], ["O", 0.0044, 0.355, 0.9189], ["O", 0.3286, 0.6754, 0.9632], ["O", 0.8313, 0.1623, 0.6288], ["O", 0.0219, 0.7681, 0.8437], ["Mg", 0.1987, 0.0407, 0.9334], ["Mg", 0.6541, 0.5202, 0.9426], ["Y", 0.9636, 0.5433, 0.8373], ["O", 0.334, 0.9928, 0.9096], ["Y", 0.2127, 0.8699, 0.715], ["Mg", 0.6045, 0.1354, 0.7059], ["O", 0.6626, 0.1864, 0.9138], ["Mg", 0.5468, 0.5004, 0.7097], ["O", 0.207, 0.2229, 0.8452], ["Mg", 0.6743, 0.6863, 0.6528], ["Mg", 0.6792, 0.0105, 0.9386], ["O", 0.1861, 0.5019, 0.6835], ["Mg", 0.366, 0.2063, 0.8291], ["Mg", 0.3443, 0.6104, 0.7117], ["O", 0.7741, 0.3788, 0.8038], ["O", 0.3763, 0.5481, 0.7928], ["Y", 0.983, 0.1184, 0.6529], ["O", 0.2263, 0.0692, 0.7395], ["O", 0.8297, 0.8954, 0.6722], ["O", 0.324, 0.6527, 0.6303], ["O", 0.1663, 0.3305, 0.9656], ["O", 0.6602, 0.3243, 0.6263], ["O", 0.0212, 0.9853, 0.6254], ["O", 0.8114, 0.3846, 0.867], ["Mg", 0.8421, 0.3317, 0.9441], ["O", 0.1612, 0.8182, 0.629], ["O", 0.7303, 0.6441, 0.802], ["Mg", 0.6394, 0.4335, 0.7846], ["O", 0.3319, 0.5097, 0.9165], ["Y", 0.9247, 0.2653, 0.879], ["O", 0.5467, 0.1119, 0.7464], ["O", 0.0122, 0.9995, 0.9624], ["O", 0.1136, 0.4905, 0.8592], ["O", 0.5221, 0.3054, 0.8562], ["Mg", 0.146, 0.6196, 0.6538], ["Mg", 0.4328, 0.9291, 0.8225], ["O", 0.7323, 0.3122, 0.6842], ["O", 0.0902, 0.5424, 0.7982], ["Y", 0.3323, 0.4589, 0.655], ["Y", 0.9347, 0.3277, 0.7818], ["O", 0.4821, 0.838, 0.9112], ["O", 0.1707, 0.8459, 0.9627], ["O", 0.307, 0.9031, 0.7854], ["O", 0.3204, 0.4271, 0.7287], ["O", 0.3694, 0.7406, 0.8378], ["Y", 0.3553, 0.3467, 0.8822], ["Mg", 0.0586, 0.0594, 0.7602], ["Y", 0.9738, 0.8017, 0.6593], ["Mg", 0.1894, 0.6971, 0.7689], ["Mg", 0.1647, 0.4896, 0.944], ["Mg", 0.3133, 0.3766, 0.7704], ["O", 0.3307, 0.7509, 0.7361], ["O", 0.3418, 0.2005, 0.6258], ["Y", 0.5474, 0.9171, 0.7526], ["Y", 0.8194, 0.8543, 0.8935], ["Mg", 0.6003, 0.3951, 0.6584], ["O", 0.6499, 0.8221, 0.6272], ["Mg", 0.6403, 0.3349, 0.8905], ["O", 0.5128, 0.3519, 0.9179], ["O", 0.0436, 0.1728, 0.6993], ["O", 0.907, 0.1973, 0.8259], ["O", 0.6915, 0.5197, 0.743], ["O", 0.0282, 0.8744, 0.9073]]}, "definitions": "The barrier for holes is the channel's valence edge less the insulator's, and that for electrons is the insulator's conduction edge less the channel's. By our own rule, the glass's valence edge passes over one filled level for every 20 anions, which in oxides usually puts it 0.2 to 0.7 eV under the highest, and with nitrogen can put it further. Its conduction edge passes over up to as many empty levels that are spread over fewer than ten atoms.", "run_times": ["r²SCAN and HSE06 on the channel's crystal (8 atoms): 8 s on 16 vCPUs (Intel Xeon).", "melt, quench and vibrations of the glass with PET-MAD, 6 runs (116 atoms): 1,567 to 2,259 s each on 4 vCPUs (AMD EPYC).", "r²SCAN relaxation of the glass in the DFT code, 6 runs (116 atoms): 139 to 597 s each on 16 vCPUs (AMD EPYC, Intel Xeon).", "levels of the glass in the DFT code, once with HSE06 and twice with dielectric-dependent PBE0, 6 runs (116 atoms): 293 to 658 s each on 16 vCPUs (AMD EPYC, Intel Xeon).", "melt and quench of the insulator on the channel with PET-MAD, 10 runs (294 atoms): 910 to 2,011 s each on 16 vCPUs (AMD EPYC, Intel Xeon).", "r²SCAN relaxation of the stack in the DFT code, 10 runs (390 atoms): 191 to 438 s each on 16 vCPUs (AMD EPYC, Intel Xeon)."]}